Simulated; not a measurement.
{"formula": "BaRh4Se8", "space_group": "C2/m", "property": "relaxed structure and formation energy", "method": {"name": "r²SCAN", "program": "dft", "known_error": "On compounds other than oxides and halides in our tests, it missed measured formation enthalpies by 0.06 eV per atom and volumes by 1.6% on average. Its competing phases and elements may have used any of our builds. Put on one zero, their energies agreed within 0.13 meV per atom in nine of ten, but about one magnetic run in fifty ended in another state."}, "notes": ["A learned potential took the relaxation's first steps, and DFT finished it. No distortion of lower symmetry was looked for, except any that an order of spins or orbitals brings, so the crystal may be unstable against one.", "The hull is built from a list of measured and predicted phases of these elements, in the same method. Most of those were relaxed by a learned potential and then loosely by DFT, which in a few left the potential's cell as it was.", "In our tests the cohesive energies of 22 transition metals missed by 0.4 eV per atom on average, and a compound carries its elements' errors in proportion.", "A label such as Rh1 counts that element's sites, in the structure's order.", "The formation energy is relative to bcc Ba, fcc Rh and trigonal Se.", "Our list of phases has no other structure of this formula, so none was compared."], "caution": "Some of these results are doubtful; see the notes after them.", "values": {"formation_energy_eV_per_atom": -0.812, "energy_above_hull_meV_per_atom": 0, "cohesive_energy_eV_per_atom": 4.2, "band_gap_eV": 0.56, "gap_is_direct": false, "least_direct_gap_eV": 0.81, "density_g_per_cm3": 7.11, "volume_Å3_per_atom": 21.21, "magnetic_order": "none", "dimensions_of_bonding": 3, "is_polar": false, "nearest_neighbours_Å": {"Rh–Se": 2.42, "Ba–Se": 3.26}, "neighbours": {"Ba": "10 Se (2 at 3.26, 4 at 3.40 and 4 at 3.67 Å)", "Rh1 and Rh2": "6 Se at 2.42 to 2.57 Å [RhSe₆ octahedron, angles 80 to 101°]", "Se1": "3 Rh (1 at 2.42 and 2 at 2.46 Å) and 1 Ba at 3.26 Å", "Se2": "3 Rh (2 at 2.52 and 1 at 2.53 Å) and 2 Ba at 3.40 Å", "Se3": "3 Rh (1 at 2.54 and 2 at 2.57 Å) and 2 Ba at 3.67 Å", "Se4": "3 Rh (1 at 2.43 and 2 at 2.46 Å) and 1 Se at 2.66 Å"}, "shortest_distances_of_other_pairs_Å": {"Rh–Rh": 3.74, "Ba–Ba": 3.8}, "lowest_mixture_of_other_formulas": [{"formula": "RhSe2", "space_group": "Pnma", "share_of_atoms": 0.462, "formation_energy_eV_per_atom": -0.517, "structure_is_from": "the Materials Project"}, {"formula": "Rh2Se3", "space_group": "Pbcn", "share_of_atoms": 0.385, "formation_energy_eV_per_atom": -0.512, "structure_is_from": "the Materials Project"}, {"formula": "BaSe", "space_group": "Fm-3m", "share_of_atoms": 0.154, "formation_energy_eV_per_atom": -2.389, "structure_is_from": "the Materials Project"}], "energy_above_that_mixture_meV_per_atom": -9}, "structure": {"cell": {"a": 16.044, "b": 3.797, "c": 11.581, "beta": 128.58}, "sites": [["Ba", "2a", 0, 0, 0], ["Rh", "4i", 0.1329, 0, 0.4637], ["Rh", "4i", 0.3342, 0, 0.1779], ["Se", "4i", 0.0477, 0, 0.7647], ["Se", "4i", 0.2979, 0, 0.9316], ["Se", "4i", 0.3347, 0, 0.6532], ["Se", "4i", 0.3957, 0, 0.4296]], "relaxed_in": "r²SCAN", "before_relaxation": {"source": "a guess, made by putting other elements into another crystal's structure, and relaxing or resizing it with learned potentials", "space_group": "C2/m", "cell": {"a": 15.97, "b": 3.814, "c": 11.48, "beta": 127.81}, "sites": [["Ba", "2a", 0, 0, 0], ["Rh", "4i", 0.1322, 0, 0.4614], ["Rh", "4i", 0.3349, 0, 0.1793], ["Se", "4i", 0.0483, 0, 0.7656], ["Se", "4i", 0.2977, 0, 0.9312], ["Se", "4i", 0.3314, 0, 0.6507], ["Se", "4i", 0.3983, 0, 0.4328]]}}, "notes_on_the_results": {"notes": ["With a gap as narrow as this crystal's, r²SCAN can put the wrong valley lowest, as it does in Ge.", "Through its 10 Se, Ba shares faces with 2 Ba and 2 Rh, edges with 6 Rh, and corners with 12 Rh. Through its 6 Se, Rh1 shares a face with 1 Ba, edges with 4 Rh, and corners with 4 Ba and 4 Rh (Rh–Se–Rh 119 to 123°). Through its 6 Se, Rh2 shares edges with 3 Ba and 4 Rh, and corners with 2 Ba and 4 Rh (Rh–Se–Rh 119 to 123°).", "The relaxed crystal is itself among the listed phases, one built by analogy with a form of BaIr₄Se₈.", "No moments survive from a start with parallel spins.", "The band gap is indirect, from a point near k = (1, 0.04, 0) to a point near k = (0, 0.36, 0.5). The least direct gap lies at the zone-boundary point k = (1, 0, 0). Here k is in the reciprocal axes of the conventional cell.", "At its size, the gap in r²SCAN is typically 20 to 40% too narrow, by our tests, and can be under half the real one."]}, "run_times": {"relaxation_and_ground_state": ["The learned potential PET-MAD, first guess at the structure, which DFT may not use (13 atoms): 10 s on 4 vCPUs (Intel Xeon).", "r²SCAN single point, 3 runs (13 atoms): from 19 s (40 k-points, spin-polarised) to 24 s (160 k-points) on 4 vCPUs (AMD EPYC), summing to 64 s.", "r²SCAN relaxation (13 atoms, 81 k-points, 6 steps): 16 s on 16 vCPUs (AMD EPYC).", "r²SCAN single point with band energies, 2 runs (13 atoms, 96 k-points): 7 s (bands at 32 k-points) and 28 s (bands at 157 k-points) on 16 vCPUs (AMD EPYC).", "Together these used 19 vCPU-minutes."]}}